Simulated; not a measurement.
{"formula": "Ca4Al6PoO12", "space_group": "I-43m", "property": "orbital make-up of the electronic states", "method": {"name": "r²SCAN, with Löwdin's projections of the states", "program": "our DFT code", "known_error": "In our tests on 61 crystals, our DFT code and VASP agreed within 0.05 eV on a centre and 1 point on a share nine times in ten, but another choice of orbitals often changes a share by 10 to 60% of itself, and typically moves a centre by 0.1 eV, or by 0.3 for an early metal's d and 0.7 for a metal's p."}, "notes": ["Our DFT code projects the states on free atoms' orbitals, made orthogonal by Löwdin's method, and our own script averages over energy, so counts and shares are approximate.", "A shell's centre is the mean energy of the middle 80% of its filled states, over all its element's atoms, and its marks are the means around their 10% and 90% points. Its count includes its share of the bonds, so a formally empty shell has one too.", "What a shell has below the lowest energy that is counted, as in the 2s bands of N, O and F, is left out, so its count can be short.", "Energies are from the valence-band top, and states are counted down to −12 eV. A shell may have gaps between its marks, so its centre is a mean and needn't be a level. Weight in a distant band can pull a mark far out, and the centre too.", "The shares of the highest filled and the lowest empty state are means over any states that are degenerate with them. Those within 0.3 eV can differ, since a flatter band nearby can outweigh that state.", "The empty d shell of Ca is projected on for the shares, and not for the counts.", "The d shell of Ca is wide enough to take in part of the neighbours' states, so its weight in the filled states can be too high.", "These states are calculated without spin–orbit coupling, which would split Po 6p.", "The remaining notes are on the crystal's structure and ground state.", "Nearly all the compounds of Po from which the hull is built are copies of like elements' compounds, so a missing competing phase is likelier than usual.", "Without spin–orbit coupling, the gap in r²SCAN of a compound of Pb, Bi or Po can be far wider than the real one, as it is in PbTe and Bi₂Te₃.", "With spin–orbit coupling a gap in r²SCAN is usually too narrow, so it needn't be nearer the real one than the gap without."], "caution": "Some of these results are doubtful; see the notes after them.", "values": {"filled_shells": {"Al 3p": {"electrons_per_atom": 0.7, "centre_eV": -4.15, "lower_mark_eV": -5.4, "upper_mark_eV": -2.6}, "Po 6p": {"electrons_per_atom": 5.3, "centre_eV": -0.09, "lower_mark_eV": -0.2, "upper_mark_eV": 0.0}, "O 2p": {"electrons_per_atom": 5.3, "centre_eV": -3.25, "lower_mark_eV": -5.5, "upper_mark_eV": -1.9}}, "shares_within_0.3_eV_of_the_valence_band_top_percent": {"Po 6p": 80, "Ca 3d": 9, "O 2p": 4, "Al 3p": 1, "the rest": 6}, "shares_within_0.3_eV_of_the_conduction_band_bottom_percent": {"Ca 3d": 3, "Al 3p": 2, "O 2p": 1, "Po 6p": 1, "the rest": 93}, "shares_of_the_highest_filled_state_percent": {"Po 6p": 86, "Ca 3d": 7, "O 2p": 3, "Al 3p": 1, "the rest": 4}, "shares_of_the_lowest_empty_state_percent": {"Ca 3d": 2, "the rest": 98}}, "structure": {"cell": {"a": 9.187}, "sites": [["Ca", "8c", 0.2013, 0.2013, 0.2013], ["Al", "12d", 0.25, 0.5, 0], ["Po", "2a", 0, 0, 0], ["O", "24g", 0.1513, 0.1513, 0.4399]], "relaxed_in": "r²SCAN", "starting_structure": "a guess, made by putting other elements into another crystal's structure, with its cell estimated from like compounds, by learned potentials and a fit to DFT's volumes"}, "ground_state": {"method": "r²SCAN", "program": "our DFT code", "energy_above_hull_meV_per_atom": 0, "magnetic_order": "none"}, "notes_on_the_results": {"notes": ["The rest of the states lies in shells that aren't named, such as most elements' outer s, or in no orbital, as between the atoms. At the conduction-band bottom it is so large that the named shells are a poor description. Most metals' empty p shells aren't projected on, so their neighbours' counts and shares take in part of that weight."]}, "run_times": {"this_property": ["Our DFT code, r²SCAN single point with density of states, 2 runs (23 atoms, 4×4×4 k-mesh, 9×9×9 k-mesh for the density of states): 14 to 43 s each on 16 vCPUs.", "Of these, the runs added for the analysis of the shells (methods run: r²SCAN) used 3.7 vCPU-minutes.", "Of these, the runs added for the analysis of the band edges (methods run: r²SCAN) used 11 vCPU-minutes.", "A calculation may also rest on runs that weren't added for it."]}}